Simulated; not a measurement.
{"formula": "Cu(NO3)2·6H2O", "space_group": "P-1", "property": "electric field gradients and quadrupole couplings", "method": {"name": "r²SCAN+U+rVV10 (U = 3 eV on Cu)", "program": "dft", "known_error": "In our tests on 74 crystals, none a known magnet or with a U, 83 quadrupole couplings lay typically 10% from the measured ones, but small ones can be far off, and in four salts with nearly degenerate d orbitals Fe's Mössbauer splittings were mostly 1.6 to 3 times too large."}, "notes": ["The gradients are for atoms at rest. Vzz is the tensor's principal value of largest size. A coupling is the size of eQVzz/h, for the isotope's tabulated quadrupole moment Q (Stone, IAEA, INDC(NDS)-0833, 2021). A site's number counts its element's sites in the structure's order.", "The gradients are those of the magnetic state, whose order, uneven filling of the orbitals or slight distortion can give a site a gradient or an asymmetry that the structure's symmetry forbids. Where it makes a site's atoms differ, the largest is given. An NQR line leaves out the hyperfine field of that order, which would split it.", "Our tests had no ²H, and no ¹⁴N in a molecule. Where water or a CH₃, NH₃ or NH₄ group turns, a measured coupling is an average, and can be far smaller.", "The remaining notes are on the crystal's structure and ground state.", "In our tests on ten oxides and oxychlorides of divalent Cu, the gap in r²SCAN with a U missed measured ones by 0.4 eV on average, and was from 1.0 too narrow to 0.4 too wide.", "r²SCAN+U+rVV10 can choose the wrong magnetic order, or give one to a crystal that really has none."], "caution": "Some of these results are doubtful; see the notes after them.", "structure": {"cell": {"a": 5.735, "b": 7.524, "c": 10.969, "alpha": 106.71, "beta": 95.24, "gamma": 98.89}, "sites": [["N", "2i", 0.0586, 0.2611, 0.3875], ["N", "2i", 0.2711, 0.0511, 0.1268], ["H", "2i", 0.1083, 0.7088, 0.3955], ["H", "2i", 0.1138, 0.1524, 0.884], ["H", "2i", 0.117, 0.8789, 0.3416], ["H", "2i", 0.1691, 0.6011, 0.1866], ["H", "2i", 0.2177, 0.3974, 0.1256], ["H", "2i", 0.2659, 0.5602, 0.9829], ["H", "2i", 0.3099, 0.6018, 0.6423], ["H", "2i", 0.3195, 0.0168, 0.628], ["H", "2i", 0.3607, 0.6873, 0.8975], ["H", "2i", 0.3556, 0.1567, 0.5484], ["H", "2i", 0.3635, 0.0833, 0.8709], ["H", "2i", 0.4358, 0.4533, 0.3624], ["Cu", "2i", 0.3505, 0.3545, 0.7687], ["O", "2i", 0.0497, 0.7454, 0.3227], ["O", "2i", 0.1612, 0.7855, 0.6079], ["O", "2i", 0.1347, 0.4193, 0.3782], ["O", "2i", 0.1289, 0.1595, 0.1243], ["O", "2i", 0.197, 0.8836, 0.1209], ["O", "2i", 0.1965, 0.1488, 0.3926], ["O", "2i", 0.2603, 0.5675, 0.8937], ["O", "2i", 0.2842, 0.1929, 0.8798], ["O", "2i", 0.2699, 0.5304, 0.1314], ["O", "2i", 0.3968, 0.4998, 0.6431], ["O", "2i", 0.4162, 0.137, 0.6288], ["O", "2i", 0.5065, 0.8917, 0.8636]], "relaxed_in": "r²SCAN+U+rVV10 (U = 3 eV on Cu)", "starting_structure": "a calculated one from the Materials Project"}, "values": {"sites": {"N1": {"Vzz_1e21_V_per_m2": -0.47, "asymmetry": 0.83, "isotope": "14N", "quadrupole_coupling_size_MHz": 0.232, "highest_NQR_line_MHz": 0.222}, "N2": {"Vzz_1e21_V_per_m2": 0.49, "asymmetry": 0.77, "isotope": "14N", "quadrupole_coupling_size_MHz": 0.24, "highest_NQR_line_MHz": 0.226}, "H1": {"Vzz_1e21_V_per_m2": 4.17, "asymmetry": 0.09, "isotope": "2H", "quadrupole_coupling_size_MHz": 0.288, "highest_NQR_line_MHz": 0.223}, "H2": {"Vzz_1e21_V_per_m2": 3.15, "asymmetry": 0.14, "isotope": "2H", "quadrupole_coupling_size_MHz": 0.218, "highest_NQR_line_MHz": 0.171}, "H3": {"Vzz_1e21_V_per_m2": 3.8, "asymmetry": 0.13, "isotope": "2H", "quadrupole_coupling_size_MHz": 0.263, "highest_NQR_line_MHz": 0.206}, "H4": {"Vzz_1e21_V_per_m2": 3.5, "asymmetry": 0.1, "isotope": "2H", "quadrupole_coupling_size_MHz": 0.242, "highest_NQR_line_MHz": 0.187}, "H5": {"Vzz_1e21_V_per_m2": 3.39, "asymmetry": 0.1, "isotope": "2H", "quadrupole_coupling_size_MHz": 0.235, "highest_NQR_line_MHz": 0.182}, "H6": {"Vzz_1e21_V_per_m2": 2.93, "asymmetry": 0.13, "isotope": "2H", "quadrupole_coupling_size_MHz": 0.203, "highest_NQR_line_MHz": 0.159}, "H7": {"Vzz_1e21_V_per_m2": 3.49, "asymmetry": 0.13, "isotope": "2H", "quadrupole_coupling_size_MHz": 0.241, "highest_NQR_line_MHz": 0.188}, "H8": {"Vzz_1e21_V_per_m2": 3.34, "asymmetry": 0.11, "isotope": "2H", "quadrupole_coupling_size_MHz": 0.231, "highest_NQR_line_MHz": 0.18}, "H9": {"Vzz_1e21_V_per_m2": 3.45, "asymmetry": 0.11, "isotope": "2H", "quadrupole_coupling_size_MHz": 0.238, "highest_NQR_line_MHz": 0.185}, "H10": {"Vzz_1e21_V_per_m2": 3.62, "asymmetry": 0.1, "isotope": "2H", "quadrupole_coupling_size_MHz": 0.25, "highest_NQR_line_MHz": 0.194}, "H11": {"Vzz_1e21_V_per_m2": 3.15, "asymmetry": 0.13, "isotope": "2H", "quadrupole_coupling_size_MHz": 0.218, "highest_NQR_line_MHz": 0.17}, "H12": {"Vzz_1e21_V_per_m2": 3.26, "asymmetry": 0.15, "isotope": "2H", "quadrupole_coupling_size_MHz": 0.225, "highest_NQR_line_MHz": 0.177}, "Cu": {"Vzz_1e21_V_per_m2": -23.9, "asymmetry": 0.17, "Vzz_axis": "at 87° to its shortest bond (to O)", "isotope": "63Cu", "quadrupole_coupling_size_MHz": 127, "highest_NQR_line_MHz": 63.8}, "O1": {"Vzz_1e21_V_per_m2": -14.6, "asymmetry": 0.77, "isotope": "17O", "quadrupole_coupling_size_MHz": 9.02, "highest_NQR_line_MHz": 2.48}, "O2": {"Vzz_1e21_V_per_m2": 21.8, "asymmetry": 0.68, "isotope": "17O", "quadrupole_coupling_size_MHz": 13.5, "highest_NQR_line_MHz": 3.76}, "O3": {"Vzz_1e21_V_per_m2": 20.8, "asymmetry": 0.86, "isotope": "17O", "quadrupole_coupling_size_MHz": 12.9, "highest_NQR_line_MHz": 3.49}, "O4": {"Vzz_1e21_V_per_m2": 21.2, "asymmetry": 0.84, "isotope": "17O", "quadrupole_coupling_size_MHz": 13.1, "highest_NQR_line_MHz": 3.56}, "O5": {"Vzz_1e21_V_per_m2": 21.1, "asymmetry": 0.79, "isotope": "17O", "quadrupole_coupling_size_MHz": 13.1, "highest_NQR_line_MHz": 3.59}, "O6": {"Vzz_1e21_V_per_m2": 21.9, "asymmetry": 0.83, "isotope": "17O", "quadrupole_coupling_size_MHz": 13.5, "highest_NQR_line_MHz": 3.68}, "O7": {"Vzz_1e21_V_per_m2": -12.7, "asymmetry": 0.64, "isotope": "17O", "quadrupole_coupling_size_MHz": 7.83, "highest_NQR_line_MHz": 2.2}, "O8": {"Vzz_1e21_V_per_m2": -13.3, "asymmetry": 0.6, "isotope": "17O", "quadrupole_coupling_size_MHz": 8.25, "highest_NQR_line_MHz": 2.33}, "O9": {"Vzz_1e21_V_per_m2": -11.7, "asymmetry": 0.9, "isotope": "17O", "quadrupole_coupling_size_MHz": 7.27, "highest_NQR_line_MHz": 1.96}, "O10": {"Vzz_1e21_V_per_m2": -13.7, "asymmetry": 0.61, "isotope": "17O", "quadrupole_coupling_size_MHz": 8.48, "highest_NQR_line_MHz": 2.4}, "O11": {"Vzz_1e21_V_per_m2": -12.4, "asymmetry": 0.75, "isotope": "17O", "quadrupole_coupling_size_MHz": 7.7, "highest_NQR_line_MHz": 2.12}, "O12": {"Vzz_1e21_V_per_m2": 21.9, "asymmetry": 0.61, "isotope": "17O", "quadrupole_coupling_size_MHz": 13.6, "highest_NQR_line_MHz": 3.83}}}, "ground_state": {"method": "r²SCAN+U+rVV10", "program": "dft", "energy_above_hull_meV_per_atom": 0, "magnetic_order": "antiferromagnetic", "kind_of_order_is_decided_in_this_method": false}, "notes_on_the_results": {"notes": ["By Löwdin's projections, Cu's d orbitals hold 9.21 electrons, and dxy + dx²−y² − (dxz + dyz)/2 − dz² is −0.74, with z along the axis of Vzz. These counts move charge from anions to cations, so they compare only between sites with like neighbours, and to about 0.03 electron. A positive imbalance makes Vzz more positive, but uneven p orbitals, which aren't counted, often outweigh it.", "Where the asymmetry is near 1, Vzz's sign and axis say little.", "The remaining notes are on the crystal's structure and ground state.", "The magnetic order is undecided, since the lowest states are too close to rank with confidence.", "The electrons with a U may settle in several states, and this is the lowest that a search found in this cell."]}, "run_times": {"this_property": ["r²SCAN+U+rVV10 single point with electric field gradients (54 atoms, 105 k-points, spin-polarised): 2.8 min on 16 vCPUs (AMD EPYC).", "r²SCAN+U+rVV10 single point (54 atoms, 105 k-points, spin-polarised): 4.0 min on 16 vCPUs (AMD EPYC).", "Together these used 1.8 vCPU-hours."]}}